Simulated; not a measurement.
{"formula": "CsLiZrS3", "space_group": "Cmcm", "property": "effective masses", "method": {"name": "r²SCAN without spin–orbit coupling or phonons, as the bare bands' conductivity masses, averaged over each edge's carriers at 300 K", "program": "The DFT code and BoltzTraP2 26.3.1", "known_error": "In our tests against HSE06 with spin–orbit coupling, r²SCAN's mean masses were 8% off for the electrons of 12 semiconductors and 13% off for the holes of nine, which were mostly too light."}, "notes": ["A carrier's mass is the harmonic mean over directions.", "The distance to the next band is the least at one k-point, among the states within 0.1 eV of the edge.", "Values are capped at 50 mₑ. A heavier mass is only rough, and the interpolation's noise can make it far too light.", "Coordinates of k are in the reciprocal axes of the conventional cell.", "The remaining notes are on the crystal's structure and ground state.", "The gap in r²SCAN is typically 20 to 30% too narrow, by our tests."], "values": {"electron_mass_mₑ": 0.6, "electron_masses_by_direction_mₑ": {"along c": 0.32, "along a": 0.52, "along b": "over 50"}, "electron_density_of_states_mass_mₑ": 1.7, "effective_density_of_conduction_states_at_300_K_per_cm3": 5.7e+19, "conduction_bottom_at": "zone-boundary point k = (0.5, 0.5, 0)", "distance_to_the_next_conduction_band_eV": 0.9, "hole_mass_mₑ": 0.66, "hole_masses_by_direction_mₑ": {"along a": 0.32, "along c": 0.74, "along b": 11}, "hole_density_of_states_mass_mₑ": 1.2, "effective_density_of_valence_states_at_300_K_per_cm3": 3.2e+19, "valence_top_at": "Γ", "distance_to_the_next_valence_band_eV": 0.0}, "structure": {"cell": {"a": 3.846, "b": 15.249, "c": 10.089}, "sites": [["Cs", "4c", 0, 0.2626, 0.25], ["Li", "4c", 0, 0.5418, 0.25], ["Zr", "4a", 0, 0, 0], ["S", "4c", 0, 0.9555, 0.25], ["S", "8f", 0, 0.3891, 0.5433]], "relaxed_in": "r²SCAN", "starting_structure": "a calculated one, made by putting other elements into a structure from the Materials Project or the Crystallography Open Database and relaxing it with the learned potential PET-OMat"}, "ground_state": {"method": "r²SCAN", "program": "dft", "energy_above_hull_meV_per_atom": 7, "magnetic_order": "none"}, "notes_on_the_results": {"notes": ["Electrons, whose edge lies at the zone-boundary point k = (0.5, 0.5, 0): 0.32 mₑ along c, 0.52 along a and 3200 along b, with a harmonic mean of 0.60. Their density-of-states mass, with all bands and valleys, is 1.72 mₑ. At the edge's own wavevector, the next band lies 1.01 eV higher. Among the states within 0.1 eV of the edge, that vertical distance falls to about 0.90 eV."]}, "run_times": {"this_property": ["r²SCAN single point with band energies, 2 runs (12 atoms, 48 k-points): 9 s (bands at 1 k-point) and 16 s (bands at 48 k-points) on 4 vCPUs (AMD EPYC).", "r²SCAN single point with band energies, 5 runs (12 atoms, 48 k-points): from 7 s (bands at 254 k-points) to 14 s (bands at 320 k-points) on 16 vCPUs (AMD EPYC), summing to 52 s.", "BoltzTraP2, band interpolation and Boltzmann transport (12 atoms, 6 bands, 757 irreducible k-points): 23 s on 4 vCPUs (Intel Xeon).", "Together these used 17 vCPU-minutes."]}}